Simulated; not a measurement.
{"formula": "Ba3Ir4Ge4", "space_group": "I-43m", "property": "Bader charges", "method": {"name": "r²SCAN, with Bader's analysis of the density", "program": "our DFT code", "known_error": "In our tests on over 100 crystals, our DFT code's and VASP's mean charges of an element differed by 0.01 e in the median, and by about 0.3 e at most, in perchlorates, where our DFT code's match a calculation with all the electrons."}, "notes": ["A Bader charge is not an oxidation state: in a salt it's usually smaller, and in an alloy it also counts how the atoms share the space.", "Our own script averages the atoms' charges, and gives any maximum of the density on a bond between two like atoms of a non-metal or metalloid to those atoms.", "Electrons between the atoms, as in an electride, count as an atom's unless the density has a maximum there.", "The values leave out spin–orbit coupling."], "structure": {"cell": {"a": 7.864}, "sites": [["Ba", "6b", 0, 0.5, 0.5], ["Ir", "8c", 0.1296, 0.1296, 0.1296], ["Ge", "8c", 0.3122, 0.3122, 0.3122]], "relaxed_in": "r²SCAN", "starting_structure": "a calculated one, made by putting other elements into a structure from the Materials Project or the Crystallography Open Database and relaxing it with the learned potential PET-OMat"}, "values": {"mean_charges_e": {"Ba": 1.22, "Ir": -0.92, "Ge": 0.0}, "mean_basin_volumes_Å3": {"Ba": 24.7, "Ir": 22.9, "Ge": 19.4}}, "ground_state": {"method": "r²SCAN", "program": "our DFT code", "energy_above_hull_meV_per_atom": 80, "magnetic_order": "none"}, "run_times": {"this_property": ["Our DFT code, r²SCAN single point with Bader charges (11 atoms, 8×8×8 k-mesh): 54 s on 4 vCPUs (Intel Xeon)."]}}